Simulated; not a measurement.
{"formula": "SrMg2Ag", "space_group": "Cmcm", "property": "vacancy", "of": {"defect": "Mg vacancy", "charge": 0}, "method": {"name": "r²SCAN supercell, relaxed in a fixed cell", "program": "dft", "known_error": "In 25 pure metals the vacancy's energy was 0.3 eV from the measured one on average and up to 1.1 eV off; no alloy or metallic compound was checked, and of magnetic compounds only two oxides, whose O vacancies were 0.3 and 0.9 eV too high."}, "notes": ["It is in a supercell of 48 atoms that repeats every 11.3 Å.", "In the compound the chemical potential of Mg is at most its element's, and wherever it is lower, the vacancy costs less by as much."], "structure": {"cell": {"a": 4.519, "b": 11.272, "c": 8.503}, "sites": [["Sr", "4c", 0, 0.0536, 0.25], ["Mg", "8f", 0, 0.3395, 0.0579], ["Ag", "4c", 0, 0.7707, 0.25]], "relaxed_in": "r²SCAN", "starting_structure": "a calculated one from the Materials Cloud three-dimensional crystals database, as copied in the data set Massive Atomic Diversity"}, "values": {"formation_energy_with_its_atom_put_in_its_element_eV": 1.14, "the_same_with_no_atom_moved_eV": 1.21, "element_as": "hcp Mg (space group P6_3/mmc)", "change_of_net_moment_muB": 0.0}, "ground_state": {"method": "r²SCAN", "program": "dft", "energy_above_hull_meV_per_atom": 0, "magnetic_order": "none"}, "notes_on_the_results": {"notes": ["Relaxing moves the nearest atoms: 3 Ag by 0.08 Å outwards on average; 3 Mg by between 0.07 Å inwards and 0.04 Å outwards.", "A learned potential (PET-OMat) gave DFT its first guess, and found no other low minimum by pushing the atoms around this vacancy."]}, "run_times": {"this_property": ["The learned potential PET-OMat, relaxations of a supercell with a vacancy (47 atoms, 1 defect position): 29 s on 16 vCPUs (AMD EPYC).", "r²SCAN relaxation in a fixed cell, 2 runs (16 k-points, 4 steps): 58 s (47 atoms) and 73 s (48 atoms) on 16 vCPUs.", "r²SCAN single point, 5 runs: from 11 s (8 atoms, 750 k-points) to 2.4 min (47 atoms, 16 k-points, spin-polarised) on 16 vCPUs (AMD EPYC), summing to 7.2 min.", "r²SCAN single point (8 atoms, 96 k-points): 7 s on 4 vCPUs (AMD EPYC).", "Together these used 2.6 vCPU-hours.", "Its runs, timed or not, include those on the perfect crystal, but not any shared ones behind its element's energy."]}}